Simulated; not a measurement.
{"formula": "PdGeS3", "space_group": "C2/m", "property": "point defect", "of": {"defect": "Cr on Pd's site"}, "method": {"name": "r²SCAN+rVV10 supercell at one k-point, searched from several starting structures in PBEsol, corrected for its size, and set against HSE06's band edges", "program": "VASP 6.6.1, with our DFT code for the band edges and the permittivity, and pydefect 0.10.1 for the correction", "known_error": "Twenty-nine levels of Ti to Cu, nearly all in tetrahedral semiconductors, were 0.2 eV from measured ones on average, but both in gaps of over 3.5 eV were 0.8 too high; formation energies were 0.5 eV off for Schottky and Frenkel pairs, nearly all in halides, and a like calculation of neutral oxygen vacancies was 0.8 eV off."}, "notes": ["Charges from +4 to 0 were calculated, in a supercell of 50 atoms whose images lie 9.9 Å apart. There, at one mean-value k-point, away from Γ, VASP relaxed 27 defect structures with PBEsol, and then, with r²SCAN+rVV10, the best at each charge that the defect held. A relaxation stops, often at its first step in the second functional, once it is predicted to gain under 4 meV more in the first or 8 meV in the second, and that gain is counted. One that runs out of steps may have up to 50 meV left. The size correction (after Kumagai and Oba) uses a static permittivity of 5.9 to 11.2 by axis.", "The remaining notes are on the crystal's structure and ground state.", "The gap in r²SCAN+rVV10 is typically 20 to 30% too narrow, by our tests."], "caution": "Some of these results are doubtful; see the notes after them.", "structure": {"cell": {"a": 14.185, "b": 3.462, "c": 9.102, "beta": 106.76}, "sites": [["Pd", "4i", 0.1137, 0, 0.4724], ["Ge", "4i", 0.4145, 0, 0.1917], ["S", "4i", 0.1289, 0, 0.9679], ["S", "4i", 0.3227, 0, 0.3543], ["S", "4i", 0.4221, 0, 0.7073]], "relaxed_in": "r²SCAN+rVV10", "starting_structure": "a calculated one from the Materials Project"}, "values": {"host_band_gap_eV": 2.23, "stable_charges": [1, 0], "further_charges_may_be_stable": true, "transition_levels": [{"charges": "+1/0", "above_valence_band_eV": 0.24, "below_conduction_band_eV": 1.99}], "formation_energy_with_fermi_level_at_valence_band_top_eV": {"+1": 0.6, "0": 0.83}, "formation_energy_with_fermi_level_in_mid_gap_eV": 0.83, "growth_for_these_energies": {"favours_the_defect": "most", "chemical_potentials_from_elements_at_0_K_eV": {"Cr": -2.19, "Pd": -0.64}, "in_equilibrium_with": ["solid GeS₂ from the Materials Project", "solid Cr₂S₃ from the Materials Project", "solid PdGeS (structure by analogy)"]}, "unpaired_electrons": {"+1": 3, "0": 4}, "capture_of_a_carrier": {"charge_before": 1, "captures": "electron", "zero_phonon_line_eV": 1.99, "relaxation_energy_eV": 0.46, "mean_phonon_energy_meV": 25, "huang_rhys_factor": 18.8, "classical_barrier_to_nonradiative_capture_eV": 1.26, "emission_peak_if_radiative_eV": 1.52, "emission_width_at_300_K_eV": 0.38}}, "ground_state": {"method": "r²SCAN+rVV10", "program": "our DFT code", "energy_above_hull_meV_per_atom": 0, "magnetic_order": "none"}, "notes_on_the_results": {"notes": ["Aligned by the mean electrostatic potential, HSE06's valence-band top lies 0.54 eV below r²SCAN+rVV10's, and its conduction-band bottom 0.36 eV above r²SCAN+rVV10's, whose gap is 1.32 eV with the supercell's settings. Unless it is said below, a deep level stays put while those edges move, so its depth changes by that edge's shift.", "At a charge of +1, with three unpaired electrons and 83% of the atoms' spin on one Cr, it has 4 S at 2.30 to 2.46 Å, where Pd had 4 S at 2.34 Å, and lies 0.4 Å off the site. At a charge of 0, with four unpaired electrons and 92% of the atoms' spin on one Cr, it has 4 S at 2.40 Å, where Pd had 4 S at 2.34 Å.", "At a charge of +1 the defect can capture an electron from the conduction-band bottom, which frees 1.99 eV. The atoms then move, by 4.5 amu^½ Å in mass-weighted distance, and give 0.46 eV to phonons, so the emission peaks at 1.52 eV. Of that relaxation, 0.03 eV is the correction for the cell's size, mostly for the ions' polarisation beyond it. The motion and its forces are only those within the cell. By the forces that set off that motion, the phonons' mean energy is 25 meV, and so the Huang–Rhys factor is 19. That makes the band 0.25 eV wide at half its height in the cold, and 0.38 eV at 300 K. The two states' parabolas cross 1.3 eV up, which is the classical barrier to capture without light. Any error in HSE06's gap passes into these energies. Stiff modes rule the phonons' mean energy, so the Huang–Rhys factor is a lower bound. This isn't the light of a transition within Cr's own d or f shells, which wasn't calculated. In our tests in GaN, this method's emission peaks were 0.15 to 0.9 eV too low.", "Where Cr has a partly filled d or f shell, its levels are less sure, since r²SCAN misplaces such a shell. No run was made at a negative charge, since the search stops where PBEsol shows no level of the defect's own for more electrons, so such a state isn't ruled out.", "The level (+1/0) lies inside r²SCAN's own valence band, and would leave the gap if it moved with that edge to HSE06's. Places off the site weren't searched at a charge of +4, and so small an ion may lie lower at one. Only the nearest neighbours are listed, so longer bonds may be left out."]}, "run_times": {"this_property": ["Our DFT code, r²SCAN single point, 2 runs (10 atoms): 12 s (60 k-points) and 22 s (225 k-points) on 4 vCPUs (AMD EPYC).", "Our DFT code, r²SCAN single point with band energies (10 atoms, 60 k-points, bands at 104 k-points): 7 s on 16 vCPUs (AMD EPYC).", "Our DFT code, r²SCAN single point with band energies, 3 runs (10 atoms): from 9 s (96 k-points, bands at 4 k-points) to 12 s (60 k-points, bands at 52 k-points) on 4 vCPUs (AMD EPYC), summing to 33 s.", "Our DFT code, HSE06 single point with band energies (10 atoms, 81 k-points, bands at 5 k-points): 1.8 min on 16 vCPUs (AMD EPYC).", "Our DFT code, r²SCAN DFPT Γ-point phonons, permittivity and Born charges with their ground state (10 atoms, 81 k-points, 192-point k-mesh for the density and further k-points of its own for the field's response): 65 s on 16 vCPUs (AMD EPYC).", "pydefect, finite-size charge corrections, 24 runs: 2 to 3 s each on 4 vCPUs (AMD EPYC), summing to 62 s.", "Its runs, timed or not, include those on the perfect crystal, and any on an element, but not those behind its hull of competing phases."]}}